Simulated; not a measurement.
{"formula": "SrSn3S4", "space_group": "Pm", "property": "lattice thermal conductivity", "of": {"temperature_K": 600}, "method": {"name": "the phonons' Boltzmann equation with three-phonon, four-phonon and isotope scattering, and wave-like tunnelling between branches, on forces from r²SCAN+rVV10", "program": "The DFT code, phono3py 4.13 and FourPhonon 1.3, with our own scripts for the force constants", "known_error": "In our tests near 300 K, some in PBEsol, crystals that were too anharmonic for this method or had imaginary modes came out at 0.3 to 4 times the measured value."}, "notes": ["The crystal is taken as perfectly ordered, and any mixing of its elements on one kind of site, as in a solid solution, would usually lower the conductivity, and greatly if their masses differ widely.", "An element's sites are numbered in the order in which the structure lists them.", "Wavevectors q are in the reciprocal axes of the conventional cell.", "The values leave out spin–orbit coupling."], "caution": "Some of these results are doubtful; see the notes after them.", "values": {"conductivity_W_per_m_K": null}, "structure": {"cell": {"a": 4.332, "b": 4.044, "c": 11.374, "beta": 92.04}, "sites": [["Sr", "1a", 0, 0, 0], ["Sn", "1a", 0.2075, 0, 0.5103], ["Sn", "1b", 0.5227, 0.5, 0.7302], ["Sn", "1b", 0.7185, 0.5, 0.2417], ["S", "1a", 0.3308, 0, 0.2518], ["S", "1a", 0.9171, 0, 0.7372], ["S", "1b", 0.4901, 0.5, 0.956], ["S", "1b", 0.8238, 0.5, 0.4628]], "relaxed_in": "r²SCAN+rVV10", "starting_structure": "a calculated one from the Open Quantum Materials Database"}, "ground_state": {"method": "r²SCAN+rVV10", "program": "dft", "energy_above_hull_meV_per_atom": 32, "magnetic_order": "none"}, "notes_on_the_results": {"notes": ["The conductivity isn't settled, since in displacements as large as thermal motion's at 600 K the cubic forces are 31.5% of the harmonic ones, and we trust force constants of the lattice at rest only up to 30%. The fitted force constants give no imaginary phonon.", "Its phonons' widths are on average 19.1% of their frequencies, counting none as over 100%, where we trust this perturbation theory only up to 8%. Without four-phonon scattering, whose calculated rates are unsure once they are so high, the mean width would be 9.6%. The solution itself came to 0.57 W/(m K), as a mean over directions. That and the figures below may be far off, and count as no values. In our tests, crystals that were too anharmonic mostly came out at 0.4 to 0.9 times their measured conductivities, but CuI at 4 times. The force constants were fitted to the forces in 178 randomly displaced supercells, with Born charges found by perturbation theory with r²SCAN.", "By direction, the solution came to 0.58 W/(m K) along a, 0.70 along b and 0.43 along c.", "The heat capacity is 1.64 MJ/(m³ K). In displacements as large as classical thermal motion's, the cubic forces are 32% of the harmonic ones. The strongest bonds set that figure, which says little of a loosely held atom. Over all the modes, most of which carry little heat, the phonons' widths are on average 19.1% of their frequencies, and would be 9.6% without four-phonon scattering. Four-phonon collisions make 30% of the scattering of those that carry the heat.", "Half of the heat is carried by phonons below 40 cm⁻¹, and nine tenths below 200, in a spectrum that reaches 311. Half is carried by free paths of over 2.1 nm, in modes that hold 0.89% of the heat capacity. Half is carried by phonons that are faster than 1.9 km/s, and half by those that live longer than 1.5 ps. These medians follow whichever modes still carry the heat, so more scattering can raise them.", "By frequency, in steps of 25 cm⁻¹ from zero, the shares of the heat are 37, 17, 13, 8, 4, 5, 1, 4, 5 and 3%, with 2% above 250. By branch, counted from the lowest at each wavevector, the first 6 carry 13, 27, 19, 4, 2 and 2%, and the other 18 together 33%.", "These are the 8 modes with the largest shares of the heat on this mesh of 1,275 wavevectors, each with its number of equivalent wavevectors, its frequency, speed and lifetime, and their joint share: branch 3 at q = (1/15, 0, 0), ×2, 18 cm⁻¹, 3.4 km/s, 16 ps, 3.4%; branch 2 at q = (0, 1/17, 1/5), ×4, 19 cm⁻¹, 2.7 km/s, 13 ps, 3.2%; branch 3 at q = (0, 1/17, 0), ×2, 21 cm⁻¹, 3.9 km/s, 13 ps, 3.2%; branch 2 at q = (0, 1/17, 0), ×2, 15 cm⁻¹, 3.0 km/s, 17 ps, 2.5%; branch 3 at q = (0, 0, 1/5), ×2, 24 cm⁻¹, 3.9 km/s, 7.1 ps, 2.3%; branch 2 at q = (1/15, 0, 0), ×2, 15 cm⁻¹, 2.9 km/s, 15 ps, 2.2%; branch 2 at q = (0, 0, 1/5), ×2, 12 cm⁻¹, 1.9 km/s, 25 ps, 2.0%; branch 1 at q = (0, 1/17, 0), ×2, 9 cm⁻¹, 2.6 km/s, 17 ps, 1.9%. The modes nearest Γ also stand for the longer waves that the mesh misses, so their shares, and those of the lowest frequencies, depend on the mesh. The four-phonon rates are sampled at random, so the lifetime and share of a mode that is scattered mostly that way can be far off.", "It would be 36% higher without four-phonon scattering, the same with one isotope of each element, and the same by relaxation times. Tunnelling between modes gives 44% of it, or 0.25 W/(m K), which is left out of the shares of the heat above. Our own correction for the longest sound waves, which phono3py's mesh samples poorly, gives 8% of the conductivity. In grains of 100 nm, whose walls scatter every phonon, it is 0.53 W/(m K), or 93% as much. That includes 0.25 W/(m K) of tunnelling, which was calculated again with the walls' scattering added to the modes' widths. Of the heat in those grains, tunnelling aside, half is carried below 53 cm⁻¹ and nine tenths below 205, and the lowest three branches carry 53%. With tunnelling, the conductivity within such a grain is 0.54 W/(m K) along a, 0.65 along b and 0.40 along c. Tunnelling isn't calculated again for the mean values without four-phonon scattering and with one isotope of each element, but is held at 0.25 W/(m K).", "By the fitted force constants, the lowest optical mode at Γ is 45 cm⁻¹, moving the atoms mostly along b, with 62% of its kinetic energy on Sn (23% on Sn2 and 22% on Sn1), 19% on S and 18% on Sr; and the lowest mode of the waves that double the cell, at q = (1/2, 0, 0), is 20 cm⁻¹, with 95% of its kinetic energy on Sn (75% on Sn1 and 12% on Sn2). Under 40 cm⁻¹ the fit can be off by tens of cm⁻¹, and can hide a weak instability. A mode can be low because its atoms are heavy, so these shares needn't show which atom is held most loosely.", "At 600 K its phonons are strongly damped. Heat then also shifts their frequencies, which is left out, and can change the value by a third or more.", "A separate calculation of its harmonic spectrum, by frozen waves, found no imaginary mode at its own wavevectors.", "The remaining notes are on the crystal's structure and ground state.", "At its size, the gap in r²SCAN+rVV10 is typically 20 to 40% too narrow, by our tests, and can be under half the real one."]}, "run_times": {"this_property": ["Drawing of randomly displaced supercells: 1 s on 4 vCPUs (AMD EPYC).", "r²SCAN+rVV10 single point, 144 runs: from 5 s (32 atoms, 2×2×2 k-mesh) to 16 s (40 atoms, 18 k-points) on 16 vCPUs, summing to 22 min.", "r²SCAN+rVV10 single point, 38 runs (24 atoms, 12 k-points): 11 to 20 s each on 4 vCPUs (AMD EPYC), summing to 10 min.", "r²SCAN DFPT permittivity and Born charges with their ground state (8 atoms, 120 k-points, 360-point k-mesh for the density and further k-points of its own for the field's response): 6 s on one H100 GPU.", "phono3py and FourPhonon, phonon Boltzmann transport with three-phonon scattering and randomly sampled four-phonon processes, after a fit of force constants to given forces (8 atoms, 1,275 three-phonon q-points): 4.7 min on 16 vCPUs (AMD EPYC).", "Together these used 7.8 vCPU-hours and 6 s of an H100."]}}